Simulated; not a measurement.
{"formula": "TiIrP", "space_group": "Pnma", "property": "band gap", "method": {"name": "HSE06, without phonons or spin–orbit coupling, but for the values that name the coupling", "program": "dft", "known_error": "In our tests HSE06 closed several narrow gaps, of up to 0.3 eV, and an optical one of 0.75 eV. A zero can also be false where the real crystal has a lower symmetry."}, "structure": {"cell": {"a": 6.268, "b": 3.716, "c": 7.133}, "sites": [["Ti", "4c", 0.0265, 0.25, 0.1728], ["Ir", "4c", 0.1458, 0.25, 0.566], ["P", "4c", 0.2565, 0.25, 0.8769]], "relaxed_in": "r²SCAN", "starting_structure": "a calculated one, made by putting other elements into a structure from the Materials Project or the Crystallography Open Database and relaxing it with the learned potential PET-OMat"}, "values": {"band_gap_eV": 0.0, "band_gap_with_spin_orbit_eV": 0.0}, "ground_state": {"method": "r²SCAN", "program": "dft", "energy_above_hull_meV_per_atom": 0, "band_gap_eV": 0.0, "band_gap_with_spin_orbit_eV": 0.0, "magnetic_order": "none"}, "notes_on_the_results": {"notes": ["The valence and conduction bands overlap, by at least 0.48 eV.", "When HSE06 is made self-consistent with spin–orbit coupling, any gap is still under 0.05 eV."]}, "run_times": {"this_property": ["HSE06 single point with band energies (12 atoms, 108 k-points, bands at 10 k-points): 35 s on 16 vCPUs (AMD EPYC).", "HSE06+SOC single point with band energies (12 atoms, 108 k-points, bands at 3 k-points): 3.4 min on 32 vCPUs (AMD EPYC).", "Together these used 1.9 vCPU-hours."]}}